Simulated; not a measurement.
{"material": "amorphous SiO₂/largely crystalline HfO₂ with an oxide layer of 50% Ag and 50% Tl", "family": "dipole layers between amorphous silica and largely crystalline hafnia", "design": {"dopant": "Ag", "codopant": "Tl", "share": 50}, "added_cations_1e14_per_cm2": {"Ag": 3.63, "Tl": 3.63}, "method": "Learned potentials made this structure. NEP89 quenched the two films, and PET-MAD relaxed them, and then, with every mass set to 25 u, melted the middle of the stack at 5000 K, held it at 3200 K for 4.5 ps, cooled it to 1400 K in 9 ps and then to 100 K, and relaxed it. r²SCAN at 500 eV (PAW, Γ point, dipole correction) then relaxed it for up to 12 steps, towards 0.12 eV/Å. Atoms tagged 0 stayed where the potentials put them, and those tagged 2 moved as one body. The undoped stacks' and crystalline oxides' values were calculated beforehand in the DFT code, with the same PAW files. A threshold shift is the vacuum step of a blank, which is the same stack with a layer of HfO₂, less this stack's.", "check_against_measurements": "This method missed its check: for six elements, differences between mean shifts were 0.32 V off, where 0.25 was allowed and predicting no change gives 0.44. That supports a large change's direction, and not its size. The other quantities are unchecked. No measured shift was compared for Ag. No measured shift was compared for Tl.", "limits": "There is no silicon channel, gate metal or fixed charge, and the layer was put at the interface by hand. The potentials have no explicit long-range electrostatics. PET-MAD's energies favour large dipoles more than r²SCAN's do, so it probably exaggerates differences between layers. The slab's free faces can set its gap. The melt's height is fixed by an assumed volume for each oxide, which the added thickness mostly repeats.", "note": "This is one small glass. Its step scatters from glass to glass by 0.6 to 1.2 V, depending on the layer, so only the mean of many is a prediction. A state's shares are as the DFT code divides it among the atoms, and another division would give other shares.", "zero_of_the_shifts": "The blank only adds HfO₂ to HfO₂, which should shift nothing, yet its vacuum step lies 0.26 ± 0.05 V from that of the stack with no layer, for an unknown cause. So the zero of these shifts is unsure by about that much, and those from the blank were mostly more negative than the measured ones.", "threshold_shift_of_all_cells_V": {"mean": -0.949, "standard_error": 0.081, "cells": 123, "mean_from_the_stack_with_no_layer": -0.672}, "r2SCAN": {"vacuum_step_hafnia_less_silica_eV": -1.533, "slab_gap_eV": 2.709, "highest_filled_state_shares": {"Si": 0.02, "O": 0.46, "Hf": 0.01, "Tl": 0.09, "Ag": 0.42}, "lowest_empty_state_shares": {"Si": 0.0, "O": 0.4, "Hf": 0.59, "Tl": 0.01, "Ag": 0.0}, "threshold_shift_V": 0.053, "largest_force_left_eV_per_angstrom": 0.075, "dopants": {"Ag": {"effective_coordination_number": 3.21, "oxygen_bond_angstrom": 2.251, "share_of_its_oxygens_on_Si": 0.93, "share_of_its_oxygens_on_Hf": 0.14}, "Tl": {"effective_coordination_number": 3.37, "oxygen_bond_angstrom": 2.673, "share_of_its_oxygens_on_Si": 0.77, "share_of_its_oxygens_on_Hf": 0.23}}, "Si_O_Si_bridges": 44, "oxygens_on_one_Si": 9, "O_O_bonds": 0}, "structure_from_the_learned_potentials": {"cell_angstrom": [10.5, 10.5, 29.0], "elements": "Si O Si O O O O O O Si O O Si O O O Si O O O Si O O O Si O O O O O Si O Si Si Si Si Si Si O O O O O Si Si O O O Si O O Si O Si Si O O Si O Si O O O O Si O O O O O Si O O Hf O O O O O O O O Hf Hf O Hf O O Hf O O O O O O O O O Hf Hf Hf Hf Hf Hf Hf O Hf O O O O O Hf Hf Hf Hf O O O Hf O O O Hf O O O Hf O O O O O Hf Hf O O O O Hf O Hf O O O Tl Ag Ag Tl O Ag O O Tl Ag Tl", "tags": "001010011000010001111111000001010000111000110110110101100110010001101110211221221112112121212112221212111221111211212211222211222212122112121221111111111111", "positions_angstrom": [[4.132, 8.754, 5.995], [2.688, 8.373, 5.293], [6.657, 9.467, 11.775], [7.721, 10.191, 6.356], [7.846, 8.477, 12.26], [3.812, 10.216, 6.602], [1.936, 1.716, 6.113], [4.146, 10.271, 10.231], [1.827, 0.882, 10.544], [5.612, 3.394, 6.707], [0.353, 2.418, 8.203], [10.269, 0.332, 6.709], [8.254, 7.881, 8.53], [9.524, 2.874, 10.362], [8.756, 3.938, 7.965], [3.432, 5.638, 8.413], [9.342, 2.672, 8.796], [0.728, 8.991, 11.11], [1.936, 6.945, 12.598], [6.659, 2.328, 10.591], [4.772, 8.702, 10.51], [4.076, 2.461, 10.347], [8.311, 2.576, 12.645], [1.337, 6.557, 10.064], [0.407, 1.832, 6.665], [3.043, 1.366, 8.382], [9.001, 9.326, 8.513], [4.945, 4.82, 6.283], [0.233, 7.231, 5.614], [9.893, 6.824, 11.87], [9.237, 6.753, 6.053], [3.422, 8.069, 9.69], [8.638, 3.799, 6.338], [2.546, 6.866, 9.038], [3.883, 5.871, 6.858], [1.753, 7.31, 6.14], [0.907, 7.355, 11.482], [6.856, 2.02, 12.197], [5.704, 2.564, 13.158], [9.83, 2.774, 5.837], [2.514, 5.866, 5.963], [5.71, 3.415, 8.311], [10.297, 0.916, 12.038], [1.116, 10.489, 11.743], [7.04, 8.724, 6.137], [7.001, 0.408, 12.371], [2.116, 10.236, 12.952], [8.46, 1.379, 8.318], [5.473, 3.213, 9.931], [6.367, 9.312, 10.177], [4.424, 7.41, 6.883], [8.332, 7.102, 11.55], [5.634, 8.903, 5.332], [5.726, 5.879, 11.644], [9.78, 2.487, 11.943], [9.16, 6.843, 7.676], [8.917, 5.226, 5.625], [3.333, 1.079, 9.945], [8.195, 7.225, 9.951], [3.354, 1.25, 6.814], [6.888, 8.104, 7.658], [0.188, 3.517, 12.757], [7.098, 3.296, 6.041], [4.581, 2.198, 6.302], [8.854, 0.055, 7.468], [6.69, 5.408, 16.309], [8.964, 6.467, 15.287], [1.863, 7.658, 7.76], [5.348, 7.122, 10.715], [4.913, 5.768, 13.021], [7.736, 6.698, 16.21], [8.114, 7.74, 5.39], [9.199, 1.537, 23.653], [6.812, 1.527, 18.532], [8.077, 5.013, 19.954], [6.39, 1.534, 23.703], [9.2, 5.039, 23.65], [8.088, 8.538, 19.893], [1.46, 3.285, 21.891], [3.956, 8.535, 23.654], [5.637, 10.432, 17.964], [0.128, 8.494, 19.939], [1.522, 8.528, 18.475], [10.494, 10.284, 23.28], [8.133, 3.146, 18.062], [4.165, 3.235, 19.533], [3.95, 1.542, 23.649], [2.791, 3.344, 18.101], [7.828, 1.536, 22.18], [2.852, 6.784, 18.073], [3.991, 6.784, 21.694], [5.103, 9.064, 12.23], [9.206, 8.537, 23.653], [2.83, 10.246, 18.057], [5.314, 5.202, 19.39], [3.947, 5.039, 23.654], [6.389, 5.035, 23.704], [3.985, 3.292, 21.694], [6.88, 4.746, 18.211], [5.244, 6.786, 23.28], [6.925, 8.826, 18.115], [2.579, 5.037, 22.178], [9.526, 3.303, 19.578], [9.436, 6.787, 19.559], [4.1, 6.787, 19.619], [6.71, 3.286, 21.89], [10.497, 6.786, 23.275], [0.288, 3.524, 17.994], [8.156, 10.447, 18.046], [5.33, 8.331, 19.289], [5.613, 3.122, 17.999], [9.236, 3.284, 21.696], [1.516, 5.058, 18.477], [1.539, 1.528, 18.119], [7.827, 5.036, 22.179], [4.189, 10.31, 19.512], [9.239, 10.284, 21.696], [1.141, 5.036, 23.701], [8.019, 6.694, 17.952], [9.533, 10.285, 19.564], [1.14, 1.535, 23.707], [6.396, 8.537, 23.705], [6.714, 10.285, 21.888], [5.24, 3.286, 23.278], [6.931, 8.116, 16.26], [8.118, 1.536, 20.086], [6.715, 6.787, 21.893], [5.247, 10.284, 23.278], [1.464, 10.286, 21.891], [3.99, 10.282, 21.697], [1.12, 1.717, 16.267], [9.24, 6.787, 21.693], [0.117, 1.553, 19.651], [2.583, 8.537, 22.18], [2.576, 1.536, 22.18], [2.888, 1.523, 19.975], [0.357, 6.801, 18.049], [1.466, 6.788, 21.886], [0.124, 5.091, 19.949], [10.49, 3.284, 23.28], [0.356, 10.112, 18.016], [7.832, 8.536, 22.181], [1.147, 8.534, 23.703], [2.857, 8.562, 20.057], [7.361, 5.886, 11.993], [3.684, 7.664, 14.099], [1.149, 9.688, 8.763], [6.067, 4.327, 14.428], [4.53, 0.591, 14.177], [5.373, 1.513, 19.932], [1.553, 0.628, 14.672], [2.838, 5.019, 20.066], [5.428, 4.622, 10.656], [9.532, 2.7, 15.535], [9.749, 5.088, 13.898], [2.66, 4.398, 12.397]]}, "structure_after_r2SCAN": {"cell_angstrom": [10.5, 10.5, 29.0], "elements": "Si O Si O O O O O O Si O O Si O O O Si O O O Si O O O Si O O O O O Si O Si Si Si Si Si Si O O O O O Si Si O O O Si O O Si O Si Si O O Si O Si O O O O Si O O O O O Si O O Hf O O O O O O O O Hf Hf O Hf O O Hf O O O O O O O O O Hf Hf Hf Hf Hf Hf Hf O Hf O O O O O Hf Hf Hf Hf O O O Hf O O O Hf O O O Hf O O O O O Hf Hf O O O O Hf O Hf O O O Tl Ag Ag Tl O Ag O O Tl Ag Tl", "tags": "001010011000010001111111000001010000111000110110110101100110010001101110211221221112112121212112221212111221111211212211222211222212122112121221111111111111", "positions_angstrom": [[4.132, 8.754, 5.995], [2.688, 8.373, 5.293], [6.656, 9.424, 11.77], [7.721, 10.191, 6.356], [7.835, 8.433, 12.274], [3.812, 10.216, 6.602], [1.936, 1.716, 6.113], [4.179, 10.255, 10.194], [1.837, 0.825, 10.519], [5.612, 3.394, 6.707], [0.353, 2.418, 8.203], [10.269, 0.332, 6.709], [8.254, 7.881, 8.53], [9.53, 2.863, 10.365], [8.756, 3.938, 7.965], [3.432, 5.638, 8.413], [9.342, 2.672, 8.796], [0.738, 8.962, 11.154], [1.93, 6.9, 12.62], [6.656, 2.292, 10.57], [4.787, 8.677, 10.493], [4.074, 2.438, 10.353], [8.307, 2.528, 12.625], [1.342, 6.553, 10.072], [0.407, 1.832, 6.665], [3.043, 1.366, 8.382], [9.001, 9.326, 8.513], [4.945, 4.82, 6.283], [0.233, 7.231, 5.614], [9.894, 6.792, 11.887], [9.237, 6.753, 6.053], [3.426, 8.057, 9.698], [8.638, 3.799, 6.338], [2.546, 6.866, 9.038], [3.883, 5.871, 6.858], [1.753, 7.31, 6.14], [0.908, 7.323, 11.499], [6.855, 1.973, 12.169], [5.695, 2.507, 13.125], [9.83, 2.774, 5.837], [2.514, 5.866, 5.963], [5.71, 3.415, 8.311], [10.311, 0.894, 12.022], [1.136, 10.468, 11.747], [7.04, 8.724, 6.137], [6.998, 0.364, 12.363], [2.164, 10.273, 12.942], [8.46, 1.379, 8.318], [5.469, 3.19, 9.924], [6.386, 9.281, 10.17], [4.424, 7.41, 6.883], [8.337, 7.069, 11.549], [5.634, 8.903, 5.332], [5.724, 5.864, 11.63], [9.785, 2.463, 11.939], [9.16, 6.843, 7.676], [8.917, 5.226, 5.625], [3.343, 1.052, 9.931], [8.224, 7.226, 9.954], [3.354, 1.25, 6.814], [6.888, 8.104, 7.658], [0.18, 3.484, 12.778], [7.098, 3.296, 6.041], [4.581, 2.198, 6.302], [8.854, 0.055, 7.468], [6.532, 5.395, 16.296], [8.798, 6.449, 15.244], [1.863, 7.658, 7.76], [5.368, 7.093, 10.676], [4.912, 5.784, 13.005], [7.579, 6.681, 16.183], [8.114, 7.74, 5.39], [9.046, 1.515, 23.633], [6.648, 1.508, 18.512], [7.916, 5.003, 19.932], [6.237, 1.513, 23.683], [9.047, 5.017, 23.631], [7.925, 8.512, 19.875], [1.307, 3.264, 21.872], [3.802, 8.514, 23.634], [5.48, 10.407, 17.961], [-0.031, 8.474, 19.916], [1.358, 8.508, 18.445], [10.341, 10.262, 23.26], [7.973, 3.132, 18.044], [4.012, 3.224, 19.508], [3.797, 1.52, 23.629], [2.644, 3.328, 18.089], [7.675, 1.515, 22.16], [2.692, 6.761, 18.057], [3.838, 6.763, 21.674], [5.096, 9.03, 12.205], [9.053, 8.516, 23.634], [2.68, 10.225, 18.042], [5.153, 5.189, 19.364], [3.794, 5.018, 23.635], [6.236, 5.013, 23.684], [3.832, 3.271, 21.674], [6.722, 4.73, 18.187], [5.091, 6.764, 23.26], [6.766, 8.802, 18.094], [2.426, 5.015, 22.158], [9.365, 3.284, 19.554], [9.279, 6.768, 19.538], [3.938, 6.767, 19.597], [6.557, 3.264, 21.87], [10.344, 6.764, 23.256], [0.138, 3.497, 17.989], [7.999, 10.418, 18.028], [5.171, 8.302, 19.264], [5.455, 3.107, 17.994], [9.083, 3.263, 21.676], [1.353, 5.038, 18.462], [1.383, 1.51, 18.107], [7.674, 5.015, 22.16], [4.032, 10.285, 19.486], [9.086, 10.263, 21.676], [0.988, 5.015, 23.681], [7.876, 6.677, 17.919], [9.374, 10.269, 19.539], [0.987, 1.513, 23.687], [6.244, 8.516, 23.686], [6.561, 10.263, 21.868], [5.087, 3.265, 23.258], [6.768, 8.097, 16.236], [7.954, 1.514, 20.068], [6.562, 6.766, 21.873], [5.094, 10.263, 23.258], [1.31, 10.265, 21.872], [3.837, 10.261, 21.677], [1.003, 1.707, 16.255], [9.087, 6.766, 21.674], [-0.049, 1.536, 19.638], [2.43, 8.516, 22.16], [2.423, 1.515, 22.161], [2.73, 1.502, 19.956], [0.188, 6.779, 18.034], [1.313, 6.766, 21.866], [-0.033, 5.074, 19.934], [10.337, 3.263, 23.26], [0.203, 10.102, 18.011], [7.679, 8.515, 22.161], [0.994, 8.513, 23.683], [2.691, 8.539, 20.036], [7.363, 5.849, 11.969], [3.676, 7.644, 14.077], [1.115, 9.674, 8.776], [6.079, 4.257, 14.39], [4.586, 0.546, 14.183], [5.215, 1.495, 19.916], [1.591, 0.714, 14.638], [2.676, 5.003, 20.05], [5.42, 4.588, 10.671], [9.377, 2.587, 15.455], [9.688, 5.06, 13.907], [2.695, 4.342, 12.43]]}, "run_times": ["melt and quench of 2 cells with the learned potential PET-MAD, 64 runs (156 atoms): 1,989 to 6,281 s each on 4 vCPUs (AMD EPYC, Intel Xeon).", "r²SCAN relaxation, 124 runs (156 atoms): 122 to 889 s each on 16 vCPUs (AMD EPYC, Intel Xeon).", "HSE06 single point, 4 runs (156 atoms): 450 to 810 s each on 16 vCPUs (AMD EPYC, Intel Xeon)."]}